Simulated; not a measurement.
{"formula": "CaZr2Rh3", "space_group": "P4/mmm", "property": "plasma frequency and Fermi velocity", "method": {"name": "r²SCAN", "program": "The DFT code and BoltzTraP2 26.3.1", "known_error": "In our tests on 28 metals, its plasma frequencies missed the measured ones by 13% in the median and were mostly too high, most of all in the magnets Fe and FeSn, at 1.7 and 2.6 times the measured."}, "notes": ["BoltzTraP2 interpolated the bands from 180 irreducible k-points. The sums over the Fermi surface are at 300 K, without spin–orbit coupling. The plasma frequency is Drude's, unscreened. All electrons are taken to have one mean free path λ, which isn't calculated. Correlations that make electrons heavier are left out."], "values": {"plasma_frequency_eV": 4.22, "rms_fermi_velocity_1e5_m_per_s": 5.06, "resistivity_times_mean_free_path_1e-16_ohm_m2": 15.2, "lowest_plasma_frequency_eV": 3.64, "highest_plasma_frequency_eV": 5.19, "resistivity_times_mean_free_path_along_best_axis_1e-16_ohm_m2": 11.2, "resistivity_times_mean_free_path_along_worst_axis_1e-16_ohm_m2": 18.4}, "structure": {"cell": {"a": 3.28, "c": 10.456}, "sites": [["Ca", "1a", 0, 0, 0], ["Zr", "2g", 0, 0, 0.3374], ["Rh", "1d", 0.5, 0.5, 0.5], ["Rh", "2h", 0.5, 0.5, 0.2031]], "relaxed_in": "r²SCAN", "starting_structure": "a calculated one from the Alexandria database"}, "ground_state": {"method": "r²SCAN", "program": "dft", "energy_above_hull_meV_per_atom": 1, "magnetic_order": "none"}, "notes_on_the_results": {"notes": ["The plasma frequency is 3.64 eV in the ab plane and 5.19 along c, with a root mean square of 4.22. On their own k-mesh, these sums have 0.50 states per eV and atom at the Fermi level.", "The resistivity times λ is 18.4 × 10⁻¹⁶ Ω m² in the ab plane and 11.2 along c, with a harmonic mean of 15.2."]}, "run_times": {"this_property": ["r²SCAN single point with band energies, 2 runs (6 atoms, 392 k-points): 13 s (bands at 72 k-points) and 20 s (bands at 180 k-points) on 4 vCPUs (AMD EPYC).", "r²SCAN single point with band energies (6 atoms, 392 k-points, bands at 320 k-points): 11 s on 16 vCPUs (AMD EPYC).", "BoltzTraP2, band interpolation and Boltzmann transport, 2 runs (6 atoms, 6 bands): 7 s (72 irreducible k-points) and 7 s (180 irreducible k-points) on 4 vCPUs (AMD EPYC).", "Together these used 6.1 vCPU-minutes."]}}